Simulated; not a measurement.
{"formula": "Bi2MoO6", "space_group": "P2_1/c", "property": "relaxed structure and ground state", "method": {"name": "revPBE+D3", "program": "dft", "in_general": "The crystal is relaxed with density functional theory in a plane-wave PAW code, using revPBE+D3, with spin. That is revPBE, a GGA functional, with the D3(BJ) correction for dispersion forces. DFT starts from a learned potential's guess (PET-MAD or PET-OMat) where that lies near the starting structure, and from the starting structure too where the guess goes far. A few collinear magnetic orders are tried wherever a moment survives, and the relaxation keeps the starting symmetry unless such an order lowers it. All this is at 0 K, for perfectly ordered crystals, without zero-point energy, spin–orbit coupling or a Hubbard U.", "caveats": ["Spin–orbit coupling, which is left out, may narrow this gap. In our tests on 266 insulators with bismuth, pooled over methods from PBE and r²SCAN to hybrids and G₀W₀, it took 0.45 eV off the gap in the median, and up to 1.7."]}, "caution": "Some of these results are doubtful; see the notes after them.", "structure": {"cell": {"a": 17.317, "b": 22.598, "c": 5.57, "beta": 90.26}, "sites": [["Bi", "4e", 0.0726, 0.1925, 0.0143], ["Bi", "4e", 0.0885, 0.6913, 0.0529], ["Bi", "4e", 0.0909, 0.5688, 0.496], ["Bi", "4e", 0.2423, 0.569, 0.996], ["Bi", "4e", 0.2428, 0.1952, 0.4885], ["Bi", "4e", 0.2428, 0.6887, 0.5451], ["Bi", "4e", 0.4069, 0.6938, 0.9936], ["Bi", "4e", 0.4123, 0.0643, 0.5], ["Mo", "4e", 0.0844, 0.0671, 0.4958], ["Mo", "4e", 0.2645, 0.062, 0.0007], ["Mo", "4e", 0.4142, 0.1826, 0.0093], ["Mo", "4e", 0.4215, 0.5568, 0.513], ["O", "4e", 0.0138, 0.0955, 0.6957], ["O", "4e", 0.0107, 0.2535, 0.2556], ["O", "4e", 0.036, 0.0367, 0.2471], ["O", "4e", 0.04, 0.6517, 0.3936], ["O", "4e", 0.1373, 0.0087, 0.6318], ["O", "4e", 0.1394, 0.1314, 0.3971], ["O", "4e", 0.1612, 0.6162, 0.761], ["O", "4e", 0.1682, 0.7487, 0.2595], ["O", "4e", 0.1785, 0.6168, 0.2636], ["O", "4e", 0.1785, 0.248, 0.7454], ["O", "4e", 0.204, 0.0087, 0.1301], ["O", "4e", 0.2052, 0.1159, 0.8726], ["O", "4e", 0.3034, 0.6485, 0.8923], ["O", "4e", 0.3138, 0.1002, 0.2498], ["O", "4e", 0.3175, 0.026, 0.7576], ["O", "4e", 0.3384, 0.2278, 0.128], ["O", "4e", 0.3487, 0.7395, 0.2775], ["O", "4e", 0.3562, 0.6047, 0.3707], ["O", "4e", 0.3671, 0.5108, 0.7171], ["O", "4e", 0.3695, 0.1397, 0.7719], ["O", "4e", 0.4604, 0.1431, 0.251], ["O", "4e", 0.4741, 0.5206, 0.2717], ["O", "4e", 0.4804, 0.6011, 0.7027], ["O", "4e", 0.4849, 0.2273, 0.8781]], "relaxed_in": "revPBE+D3", "starting_structure": "a measured one from the Crystallography Open Database", "before_relaxation": {"space_group": "P2_1/c", "cell": {"a": 17.244, "b": 22.429, "c": 5.586, "beta": 90.49}, "sites": [["Bi", "4e", 0.0728, 0.1925, 0.0183], ["Bi", "4e", 0.0895, 0.6906, 0.0668], ["Bi", "4e", 0.0912, 0.5691, 0.4962], ["Bi", "4e", 0.2421, 0.5694, 0.9992], ["Bi", "4e", 0.2432, 0.1954, 0.4969], ["Bi", "4e", 0.2439, 0.6887, 0.563], ["Bi", "4e", 0.4067, 0.6938, 0.9903], ["Bi", "4e", 0.4111, 0.0641, 0.4994], ["Mo", "4e", 0.0837, 0.0686, 0.4985], ["Mo", "4e", 0.2672, 0.0616, 0.0025], ["Mo", "4e", 0.4161, 0.1829, 0.0125], ["Mo", "4e", 0.4179, 0.5567, 0.5033], ["O", "4e", 0.0128, 0.0942, 0.7], ["O", "4e", 0.0151, 0.2485, 0.276], ["O", "4e", 0.0359, 0.0424, 0.246], ["O", "4e", 0.0439, 0.6556, 0.411], ["O", "4e", 0.1361, 0.0092, 0.62], ["O", "4e", 0.1364, 0.134, 0.411], ["O", "4e", 0.1659, 0.6149, 0.749], ["O", "4e", 0.1684, 0.7495, 0.258], ["O", "4e", 0.172, 0.6158, 0.252], ["O", "4e", 0.1813, 0.2485, 0.748], ["O", "4e", 0.2039, 0.0088, 0.122], ["O", "4e", 0.2088, 0.1157, 0.871], ["O", "4e", 0.2982, 0.652, 0.904], ["O", "4e", 0.3129, 0.0991, 0.259], ["O", "4e", 0.3198, 0.0256, 0.76], ["O", "4e", 0.3415, 0.2281, 0.128], ["O", "4e", 0.3498, 0.7453, 0.253], ["O", "4e", 0.3515, 0.6045, 0.366], ["O", "4e", 0.3659, 0.5092, 0.709], ["O", "4e", 0.3733, 0.1375, 0.781], ["O", "4e", 0.4604, 0.1445, 0.253], ["O", "4e", 0.472, 0.5223, 0.269], ["O", "4e", 0.4753, 0.6016, 0.689], ["O", "4e", 0.4882, 0.2275, 0.883]]}}, "values": {"volume_Å3_per_atom": 15.14, "density_g_per_cm3": 7.43, "formation_energy_eV_per_atom": -1.597, "band_gap_eV": 2.35, "least_direct_gap_eV": 2.35, "magnetic_order": "none"}, "measured": ["The calculation began from the structure of COD 1525625 (Begue et al., Solid State Sciences, 2000)."], "notes_on_the_results": {"notes": ["Relaxed Bi₂MoO₆: space group P2_1/c, 144 atoms in the primitive cell, 15.14 Å³ per atom, 7.43 g/cm³", "Neighbours: Bi1 and Bi4 have 8 O (3 at 2.15 to 2.22 and 5 at 2.61 to 3.00 Å). Bi2 has 7 O at 2.21 to 2.73 Å [1 more O at 3.12 Å]. Bi3 has 8 O (3 at 2.15 to 2.27 and 5 at 2.57 to 2.93 Å). Bi5 has 8 O at 2.17 to 2.97 Å. Bi6 has 8 O at 2.26 to 2.90 Å. Bi7 has 7 O (3 at 2.14 to 2.17 and 4 at 2.68 to 2.94 Å) [BiO₃ trigonal pyramid; 1 more O at 3.04 Å]. Bi8 has 8 O at 2.34 to 2.68 Å. Mo1, Mo2, Mo3 and Mo4 have 4 O at 1.74 to 1.84 Å [MoO₄ tetrahedron, angles 104 to 122°]. O1, O6, O14, O15, O19, O20, O21 and O23 have 1 Mo at 1.78 to 1.84 Å and 2 Bi (1 at 2.34 to 2.62 and 1 at 2.79 to 3.00 Å). O2 and O9 have 4 Bi at 2.15 to 2.73 Å. O3, O5, O11, O12, O22 and O24 have 1 Mo at 1.74 to 1.82 Å and 2 Bi at 2.64 to 2.98 Å. O4 and O13 have 3 Bi at 2.14 to 2.38 Å. O7 has 4 Bi (2 at 2.19, 1 at 2.48 and 1 at 2.67 Å, the nearest two 121° apart). O8 has 4 Bi at 2.21 to 2.54 Å. O10 and O17 have 4 Bi (2 at 2.14 to 2.17 and 2 at 2.61 to 2.76 Å, the nearest two 118 to 122° apart). O16 has 1 Mo at 1.79 Å and 2 Bi at 2.52 and 2.71 Å. O18 has 1 Mo at 1.75 Å and 3 Bi (1 at 2.90, 1 at 2.98 and 1 at 3.04 Å). The shortest Bi–Bi distance is 3.69 Å, Mo–Mo 3.74 Å and Bi–Mo 3.77 Å.", "Formation energy: −1.597 eV per atom, from rhombohedral Bi (space group R-3m), bcc Mo (space group Im-3m) and O₂ molecules.", "D3's coefficients for Mo aren't steady in this crystal. As its lengths go from 85% to 102%, their change moves D3's energy by 61 meV per atom, by the program s-dftd3. In our tests of HSE06+D3, crystals in which it moved by over 8 meV per atom typically came out 2% larger in volume than in r²SCAN+rVV10, and others 3% smaller. So this cell and its energy may be false.", "Magnetism: no moments survive from a start with parallel spins.", "Band gap (revPBE+D3): 2.35 eV, direct, at a point near k = (0.08, 0, 0.47). The conduction bands are as low at the zone-boundary point k = (0, 0.5, 0.5), to within 0.01 eV. Spin–orbit coupling, which is left out, may narrow this gap. In our tests on 266 insulators with bismuth, pooled over methods from PBE and r²SCAN to hybrids and G₀W₀, it took 0.45 eV off the gap in the median, and up to 1.7. Here k is in the reciprocal axes of the conventional cell."], "on_the_method": {"caveats": ["D3's coefficients for Mo aren't steady in this crystal. As its lengths go from 85% to 102%, their change moves D3's energy by 61 meV per atom, by the program s-dftd3. In our tests of HSE06+D3, crystals in which it moved by over 8 meV per atom typically came out 2% larger in volume than in r²SCAN+rVV10, and others 3% smaller. So this cell and its energy may be false.", "D3's coefficients change steeply with this crystal's size, which may have given it a false cell, energy, modulus or magnetic order."]}}, "run_times": {"this_calculation": ["The learned potential PET-MAD, first guess at the structure, which DFT may not use (144 atoms): 48 s on 4 vCPUs (AMD EPYC).", "revPBE+D3 single point (144 atoms, 6 k-points, spin-polarised): 58 s on 16 vCPUs (AMD EPYC).", "revPBE+D3 relaxation, 2 runs (144 atoms): 5.2 min (6 k-points, 13 steps) and 6.4 min (28 k-points, 3 steps) on 16 vCPUs (Intel Xeon).", "revPBE+D3 single point with band energies, 5 runs (144 atoms, 6 k-points): from 56 s (bands at 6 k-points) to 5.5 min (bands at 32 k-points) on 16 vCPUs, summing to 11 min.", "s-dftd3, D3 dispersion energies at several volumes (144 atoms): 1 s on 4 vCPUs (AMD EPYC).", "Together these used 6.5 vCPU-hours."]}}